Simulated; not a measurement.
{"material": "amorphous SiO₂/largely crystalline HfO₂ with an oxide layer of 75% Sn and 25% Ca", "family": "dipole layers between amorphous silica and largely crystalline hafnia", "design": {"dopant": "Ca", "codopant": "Sn", "share": 75}, "added_cations_1e14_per_cm2": {"Ca": 1.81, "Sn": 5.44}, "method": "Learned potentials made this structure. NEP89 quenched the two films, and PET-MAD relaxed them, and then, with every mass set to 25 u, melted the middle of the stack at 5000 K, held it at 3200 K for 4.5 ps, cooled it to 1400 K in 9 ps and then to 100 K, and relaxed it. r²SCAN at 500 eV (PAW, Γ point, dipole correction) then relaxed it for up to 12 steps, towards 0.12 eV/Å. Atoms tagged 0 stayed where the potentials put them, and those tagged 2 moved as one body. The undoped stacks' and crystalline oxides' values were calculated beforehand in the DFT code, with the same PAW files. A threshold shift is the vacuum step of a blank, which is the same stack with a layer of HfO₂, less this stack's.", "check_against_measurements": "This method missed its check: for six elements, differences between mean shifts were 0.32 V off, where 0.25 was allowed and predicting no change gives 0.44. That supports a large change's direction, and not its size. The other quantities are unchecked. No measured shift was compared for Ca. No measured shift was compared for Sn.", "limits": "There is no silicon channel, gate metal or fixed charge, and the layer was put at the interface by hand. The potentials have no explicit long-range electrostatics. PET-MAD's energies favour large dipoles more than r²SCAN's do, so it probably exaggerates differences between layers. The slab's free faces can set its gap. The melt's height is fixed by an assumed volume for each oxide, which the added thickness mostly repeats.", "note": "This is one small glass. Its step scatters from glass to glass by 0.6 to 1.2 V, depending on the layer, so only the mean of many is a prediction. A state's shares are as the DFT code divides it among the atoms, and another division would give other shares.", "zero_of_the_shifts": "The blank only adds HfO₂ to HfO₂, which should shift nothing, yet its vacuum step lies 0.26 ± 0.05 V from that of the stack with no layer, for an unknown cause. So the zero of these shifts is unsure by about that much, and those from the blank were mostly more negative than the measured ones. This layer's mean shift is negative from the blank and positive from the stack with no layer, so the calculation doesn't show which way it moves a threshold.", "threshold_shift_of_all_cells_V": {"mean": -0.205, "standard_error": 0.081, "cells": 120, "mean_from_the_stack_with_no_layer": 0.043}, "r2SCAN": {"vacuum_step_hafnia_less_silica_eV": -0.881, "slab_gap_eV": 2.876, "highest_filled_state_shares": {"O": 0.95, "Si": 0.0, "Hf": 0.05, "Sn": 0.0, "Ca": 0.0}, "lowest_empty_state_shares": {"O": 0.59, "Si": 0.05, "Hf": 0.04, "Sn": 0.31, "Ca": 0.02}, "threshold_shift_V": -1.046, "largest_force_left_eV_per_angstrom": 0.095, "dopants": {"Ca": {"effective_coordination_number": 5.27, "oxygen_bond_angstrom": 2.415, "share_of_its_oxygens_on_Si": 0.5, "share_of_its_oxygens_on_Hf": 0.6}, "Sn": {"effective_coordination_number": 4.7, "oxygen_bond_angstrom": 2.01, "share_of_its_oxygens_on_Si": 0.46, "share_of_its_oxygens_on_Hf": 0.54}}, "Si_O_Si_bridges": 41, "oxygens_on_one_Si": 14, "O_O_bonds": 0}, "structure_from_the_learned_potentials": {"cell_angstrom": [10.5, 10.5, 29.0], "elements": "O O O O Si O O Si Si Si O O Si O O O O Si Si O O O O O Si Si O Si O O O O O Si Si Si O Si Si Si Si O O O O O O Si O O O O O O O O O O Si Si Si O O Si O O Si O O O Si O O O O O Hf O O Hf O O O O Hf O O O O O O O Hf O Hf O Hf O O Hf O O Hf Hf Hf Hf O Hf Hf O O Hf O O Hf O O O O O O Hf Hf O Hf O O O O O Hf Hf Hf O O Hf O Hf O O Hf O O O Sn Ca O O O Sn Sn O O Sn O O Ca O O O O Sn O Sn O O", "tags": "1011010000011000100100010110010101111111100011011001010111101110100100012111122221221221111122111222111211122112121221212111211212122222122112221111111111111111111111", "positions_angstrom": [[1.733, 5.045, 10.31], [8.428, 9.501, 7.391], [1.248, 2.564, 9.575], [0.169, 6.059, 13.211], [6.46, 1.243, 5.915], [4.556, 5.228, 12.433], [7.334, 5.438, 5.632], [0.918, 10.482, 6.429], [5.293, 10.36, 8.16], [8.407, 6.592, 6.09], [3.147, 2.494, 5.998], [8.154, 5.644, 12.84], [5.85, 9.111, 10.928], [2.041, 4.934, 5.968], [6.105, 4.55, 7.882], [6.341, 0.931, 7.507], [4.393, 9.436, 11.88], [0.314, 2.493, 8.242], [7.405, 8.448, 8.087], [2.438, 9.615, 9.934], [0.814, 1.424, 7.152], [8.409, 8.034, 5.26], [5.873, 8.886, 7.698], [4.723, 5.343, 9.943], [0.693, 5.272, 6.836], [2.956, 8.884, 11.305], [5.243, 10.122, 9.753], [3.574, 0.929, 6.043], [9.287, 2.164, 8.635], [5.333, 2.726, 9.543], [3.861, 0.274, 7.519], [4.154, 2.845, 13.773], [2.281, 0.068, 5.531], [0.982, 9.222, 9.259], [1.434, 9.696, 13.896], [9.459, 6.404, 12.152], [3.196, 7.258, 11.197], [0.729, 6.168, 9.697], [8.76, 2.007, 10.181], [4.986, 2.721, 15.16], [4.403, 3.593, 12.351], [7.872, 6.982, 7.582], [10.147, 10.115, 5.481], [5.003, 0.852, 5.245], [6.92, 9.745, 11.995], [0.864, 7.747, 9.91], [0.218, 3.897, 7.501], [6.531, 2.53, 10.6], [0.738, 3.289, 12.083], [9.927, 5.966, 6.065], [1.153, 6.205, 8.064], [5.728, 7.451, 11.08], [7.592, 0.254, 5.255], [1.845, 9.257, 12.409], [3.555, 4.084, 8.009], [7.328, 1.15, 10.167], [1.28, 8.286, 14.778], [5.825, 2.86, 12.004], [1.709, 3.513, 10.831], [6.264, 4.364, 6.25], [4.55, 6.344, 11.192], [10.178, 9.995, 9.807], [9.864, 5.878, 10.617], [4.898, 4.13, 8.922], [7.935, 3.396, 10.548], [6.743, 2.852, 5.8], [3.355, 4.049, 6.383], [2.678, 10.274, 14.784], [0.94, 9.397, 7.633], [4.732, 4.597, 5.695], [8.635, 9.6, 5.782], [7.464, 8.718, 9.724], [4.553, 9.642, 21.94], [6.865, 9.244, 15.189], [6.075, 0.763, 19.68], [5.899, 4.879, 19.469], [4.677, 0.91, 18.203], [7.322, 0.896, 23.699], [2.024, 9.64, 21.733], [0.782, 2.642, 23.322], [7.322, 7.898, 23.711], [9.58, 7.617, 16.15], [7.322, 4.391, 23.706], [4.879, 4.396, 23.748], [6.21, 7.875, 16.353], [4.879, 7.89, 23.75], [4.558, 2.644, 21.934], [8.501, 7.986, 20.112], [7.484, 7.56, 17.958], [9.545, 4.839, 15.805], [9.71, 6.104, 18.695], [0.992, 3.662, 18.118], [6.027, 2.643, 23.328], [9.801, 9.642, 21.942], [2.115, 3.626, 16.353], [4.693, 6.295, 17.625], [7.223, 2.616, 19.575], [4.88, 0.895, 23.75], [7.273, 6.151, 21.75], [6.026, 9.642, 23.331], [4.168, 3.842, 16.043], [3.192, 7.933, 20.04], [9.575, 4.334, 17.796], [0.777, 6.143, 23.324], [2.286, 2.741, 19.534], [2.091, 9.57, 19.498], [5.932, 2.627, 17.971], [3.439, 7.893, 22.219], [6.022, 6.144, 23.331], [0.107, 9.377, 19.376], [6.633, 5.921, 15.617], [8.686, 7.894, 22.233], [1.147, 2.673, 15.009], [7.272, 9.644, 21.746], [7.602, 6.129, 19.562], [4.556, 6.145, 21.931], [10.134, 4.396, 23.753], [8.454, 1.001, 20.188], [2.075, 7.896, 23.697], [1.034, 1.173, 19.345], [9.802, 6.146, 21.938], [4.334, 6.265, 19.586], [6.918, 9.28, 19.481], [5.815, 9.669, 17.732], [3.442, 4.394, 22.216], [3.402, 0.91, 20.001], [4.358, 8.209, 15.581], [2.029, 2.645, 21.733], [5.887, 7.582, 19.932], [2.076, 4.39, 23.69], [9.704, 8.011, 18.067], [3.444, 0.893, 22.217], [8.69, 4.395, 22.231], [10.135, 0.894, 23.751], [9.805, 2.646, 21.939], [0.781, 9.64, 23.323], [8.502, 4.241, 20.091], [8.692, 0.894, 22.228], [2.075, 0.891, 23.687], [3.278, 4.485, 20.04], [5.779, 4.65, 17.177], [2.026, 6.149, 21.738], [10.133, 7.891, 23.755], [7.278, 2.649, 21.744], [7.938, 4.614, 14.529], [4.985, 9.923, 14.078], [3.13, 10.085, 17.794], [9.442, 1.258, 11.495], [8.812, 2.346, 18.023], [8.75, 9.629, 11.134], [2.652, 8.804, 16.307], [3.199, 2.39, 17.817], [0.158, 0.186, 13.805], [10.44, 2.145, 13.448], [1.753, 5.522, 15.972], [8.697, 2.763, 14.073], [7.38, 0.62, 16.214], [3.232, 3.175, 11.32], [7.65, 4.778, 17.771], [8.552, 9.918, 17.867], [1.401, 8.196, 17.72], [0.28, 6.492, 15.112], [5.101, 1.211, 15.724], [9.768, 0.676, 18.812], [6.486, 3.366, 15.299], [9.278, 8.02, 12.128]]}, "structure_after_r2SCAN": {"cell_angstrom": [10.5, 10.5, 29.0], "elements": "O O O O Si O O Si Si Si O O Si O O O O Si Si O O O O O Si Si O Si O O O O O Si Si Si O Si Si Si Si O O O O O O Si O O O O O O O O O O Si Si Si O O Si O O Si O O O Si O O O O O Hf O O Hf O O O O Hf O O O O O O O Hf O Hf O Hf O O Hf O O Hf Hf Hf Hf O Hf Hf O O Hf O O Hf O O O O O O Hf Hf O Hf O O O O O Hf Hf Hf O O Hf O Hf O O Hf O O O Sn Ca O O O Sn Sn O O Sn O O Ca O O O O Sn O Sn O O", "tags": "1011010000011000100100010110010101111111100011011001010111101110100100012111122221221221111122111222111211122112121221212111211212122222122112221111111111111111111111", "positions_angstrom": [[1.729, 5.1, 10.304], [8.428, 9.501, 7.391], [1.256, 2.586, 9.558], [0.19, 6.176, 13.033], [6.46, 1.243, 5.915], [4.558, 5.253, 12.399], [7.334, 5.438, 5.632], [0.918, 10.482, 6.429], [5.293, 10.36, 8.16], [8.407, 6.592, 6.09], [3.147, 2.494, 5.998], [8.161, 5.673, 12.664], [5.844, 9.134, 10.92], [2.041, 4.934, 5.968], [6.105, 4.55, 7.882], [6.341, 0.931, 7.507], [4.392, 9.472, 11.846], [0.314, 2.493, 8.242], [7.405, 8.448, 8.087], [2.499, 9.605, 9.832], [0.814, 1.424, 7.152], [8.409, 8.034, 5.26], [5.873, 8.886, 7.698], [4.72, 5.36, 9.927], [0.693, 5.272, 6.836], [2.963, 8.933, 11.25], [5.262, 10.152, 9.747], [3.574, 0.929, 6.043], [9.287, 2.164, 8.635], [5.297, 2.714, 9.527], [3.861, 0.274, 7.519], [4.083, 2.913, 13.726], [2.281, 0.068, 5.531], [1.0, 9.252, 9.252], [1.452, 9.886, 13.747], [9.449, 6.468, 12.011], [3.194, 7.3, 11.201], [0.729, 6.21, 9.668], [8.735, 2.061, 10.166], [4.958, 3.027, 15.088], [4.369, 3.627, 12.301], [7.872, 6.982, 7.582], [10.147, 10.115, 5.481], [5.003, 0.852, 5.245], [6.914, 9.805, 11.956], [0.868, 7.782, 9.906], [0.218, 3.897, 7.501], [6.501, 2.529, 10.576], [0.658, 3.375, 12.009], [9.927, 5.966, 6.065], [1.153, 6.205, 8.064], [5.726, 7.478, 11.048], [7.592, 0.254, 5.255], [1.808, 9.455, 12.241], [3.555, 4.084, 8.009], [7.322, 1.171, 10.137], [1.414, 8.454, 14.574], [5.769, 2.822, 11.981], [1.68, 3.563, 10.798], [6.264, 4.364, 6.25], [4.544, 6.377, 11.171], [10.222, 10.059, 9.819], [9.819, 5.918, 10.485], [4.898, 4.13, 8.922], [7.878, 3.432, 10.519], [6.743, 2.852, 5.8], [3.355, 4.049, 6.383], [2.686, 10.531, 14.583], [0.94, 9.397, 7.633], [4.732, 4.597, 5.695], [8.635, 9.6, 5.782], [7.485, 8.732, 9.71], [4.596, 10.078, 21.629], [6.934, 9.758, 14.931], [6.144, 1.156, 19.322], [5.925, 5.363, 19.176], [4.722, 1.255, 17.87], [7.365, 1.332, 23.388], [2.067, 10.077, 21.422], [0.825, 3.079, 23.011], [7.365, 8.335, 23.4], [9.582, 7.963, 15.824], [7.365, 4.828, 23.395], [4.922, 4.833, 23.437], [6.326, 8.342, 16.055], [4.922, 8.327, 23.44], [4.6, 3.081, 21.624], [8.553, 8.427, 19.799], [7.544, 7.945, 17.659], [9.577, 5.136, 15.616], [9.734, 6.53, 18.415], [1.01, 4.037, 17.889], [6.07, 3.079, 23.017], [9.844, 10.078, 21.632], [2.094, 3.916, 16.123], [4.647, 6.744, 17.349], [7.231, 3.017, 19.268], [4.923, 1.331, 23.44], [7.316, 6.588, 21.439], [6.069, 10.078, 23.02], [4.157, 4.234, 15.831], [3.235, 8.388, 19.751], [9.583, 4.712, 17.656], [0.82, 6.579, 23.013], [2.339, 3.135, 19.252], [2.12, 10.015, 19.231], [5.85, 3.1, 17.771], [3.482, 8.329, 21.908], [6.064, 6.58, 23.02], [0.151, 9.794, 19.023], [6.651, 6.267, 15.367], [8.729, 8.331, 21.922], [1.086, 2.845, 14.893], [7.315, 10.08, 21.435], [7.627, 6.57, 19.267], [4.599, 6.581, 21.62], [10.177, 4.833, 23.442], [8.501, 1.427, 19.886], [2.118, 8.332, 23.386], [1.039, 1.584, 19.126], [9.845, 6.583, 21.627], [4.337, 6.714, 19.305], [6.954, 9.682, 19.184], [5.803, 9.949, 17.474], [3.485, 4.83, 21.905], [3.438, 1.311, 19.701], [4.466, 8.572, 15.275], [2.072, 3.082, 21.422], [5.931, 8.003, 19.643], [2.118, 4.826, 23.38], [9.745, 8.411, 17.742], [3.487, 1.329, 21.906], [8.733, 4.831, 21.92], [10.178, 1.331, 23.44], [9.848, 3.083, 21.628], [0.824, 10.077, 23.012], [8.57, 4.64, 19.755], [8.735, 1.33, 21.917], [2.118, 1.327, 23.376], [3.327, 4.891, 19.721], [5.756, 5.105, 16.951], [2.069, 6.586, 21.427], [10.176, 8.327, 23.444], [7.32, 3.085, 21.434], [7.944, 4.859, 14.44], [4.996, 10.366, 13.885], [3.152, 10.425, 17.507], [9.405, 1.33, 11.483], [8.797, 2.712, 17.701], [8.736, 9.697, 11.084], [2.766, 9.034, 16.095], [3.169, 2.696, 17.504], [0.116, 0.3, 13.746], [10.376, 2.254, 13.394], [1.782, 5.803, 15.723], [8.662, 2.87, 14.13], [7.61, 1.211, 15.798], [3.193, 3.202, 11.287], [7.656, 5.129, 17.486], [8.597, 10.333, 17.519], [1.438, 8.493, 17.44], [0.298, 6.76, 14.895], [5.128, 1.536, 15.689], [9.797, 1.08, 18.499], [6.461, 3.645, 15.11], [9.247, 8.078, 12.044]]}, "run_times": ["melt and quench of 2 cells with the learned potential PET-MAD, 64 runs (166 atoms): 2,030 to 5,473 s each on 4 vCPUs (AMD EPYC, Intel Xeon).", "r²SCAN relaxation, 126 runs (166 atoms): 122 to 878 s each on 16 vCPUs (AMD EPYC, Intel Xeon).", "HSE06 single point, 4 runs (166 atoms): 543 to 712 s each on 16 vCPUs (AMD EPYC, Intel Xeon)."]}